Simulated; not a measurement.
{"formula": "Y2Si2O7", "space_group": "P2_1/c", "property": "point defect", "of": {"defect": "interstitial H"}, "method": {"name": "r²SCAN supercell at one k-point, searched from several starting structures in PBEsol, corrected for its size, and set against HSE06's band edges", "program": "VASP 6.6.1, with our DFT code for the band edges and the permittivity, and pydefect 0.10.1 for the correction", "known_error": "Hydrogen's levels were 0.07 eV from measured ones on average in eight semiconductors, though in wide gaps it came out deep where a shallow state is also seen; formation energies were 0.5 eV off for Schottky and Frenkel pairs, nearly all in halides, and a like calculation of neutral oxygen vacancies was 0.8 eV off."}, "notes": ["Charges from +1 to −1 were calculated, in a supercell of 88 atoms whose images lie 10.4 Å apart. There, at one mean-value k-point, away from Γ, VASP relaxed eleven defect structures with PBEsol, and then, with r²SCAN, the best at each charge that the defect held. A relaxation stops, often at its first step in the second functional, once it is predicted to gain under 4 meV more in the first or 8 meV in the second, and that gain is counted. One that runs out of steps may have up to 50 meV left. The size correction (after Kumagai and Oba) uses a static permittivity of 8.5 to 10.3 by axis.", "Only its likeliest places were calculated, so a lower one may have been missed. Only the nearest neighbours are listed, so longer bonds may be left out. HSE06 often makes so wide a gap too narrow, by a few tenths of an eV or, in the widest, by over 2 eV, so levels may lie further from one edge or both than is given, and one just inside the true gap may be missed. The edges' error also passes into the formation energies of charged states, and of those with a shallow or localised carrier.", "The remaining notes are on the crystal's structure and ground state.", "The gap in r²SCAN is typically 20 to 30% too narrow, by our tests."], "caution": "Some of these results are doubtful; see the notes after them.", "structure": {"cell": {"a": 4.701, "b": 10.852, "c": 5.595, "beta": 96.09}, "sites": [["Y", "4e", 0.388, 0.1507, 0.5927], ["Si", "4e", 0.1405, 0.6118, 0.3566], ["O", "2a", 0, 0, 0], ["O", "4e", 0.1178, 0.2019, 0.2512], ["O", "4e", 0.2946, 0.5513, 0.135], ["O", "4e", 0.3771, 0.6823, 0.5399]], "relaxed_in": "r²SCAN", "starting_structure": "a calculated one from the Materials Project"}, "values": {"host_band_gap_eV": 6.73, "stable_charges": [1, -1], "transition_levels": [{"charges": "+1/-1", "above_valence_band_eV": 4.23, "below_conduction_band_eV": 2.5}], "formation_energy_with_fermi_level_at_valence_band_top_eV": {"+1": -1.97, "0": 3.19, "-1": 6.5}, "formation_energy_with_fermi_level_in_mid_gap_eV": 1.4, "growth_for_these_energies": {"favours_the_defect": "most", "chemical_potentials_from_elements_at_0_K_eV": {"H": -0.71}, "in_equilibrium_with": ["H₂ gas at 1000 K and 1 bar"]}}, "ground_state": {"method": "r²SCAN", "program": "our DFT code", "energy_above_hull_meV_per_atom": 0, "magnetic_order": "none"}, "notes_on_the_results": {"notes": ["Aligned by the mean electrostatic potential, HSE06's valence-band top lies 0.81 eV below r²SCAN's, and its conduction-band bottom 0.30 eV above r²SCAN's, whose gap is 5.61 eV with the supercell's settings. Unless it is said below, a deep level stays put while those edges move, so its depth changes by that edge's shift.", "The level (+1/−1) takes more than one electron at once (negative U), and there the charge 0 lies 0.93 eV higher.", "At a charge of +1, it has 1 O at 1.04 Å. At a charge of −1, it has 2 Y at 2.16 to 2.20 Å and 5 O at 2.39 to 2.57 Å.", "H₂ is taken as no richer than at 1000 K and 1 bar, and all else is at 0 K. Steam and hydrogen's other gaseous compounds are counted only as solids at 0 K, so in a crystal that hydrogen reduces easily the true formation energy is higher. With the Fermi level less than 1.97 eV above the valence-band top, or less than 0.23 eV below the conduction-band bottom, its energy is below zero, so it would form until it had pushed the Fermi level back.", "Another form of this crystal is 1 meV per atom lower, so this one may be unstable to a distortion that this supercell can't hold."]}, "run_times": {"this_property": ["Our DFT code, r²SCAN single point (22 atoms, 40 k-points): 12 s on 4 vCPUs (Intel Xeon 6975P-C).", "Our DFT code, HSE06 single point with band energies (22 atoms, 20 k-points, bands at 3 k-points): 71 s on 16 vCPUs (AMD EPYC).", "Our DFT code, r²SCAN single point with band energies (22 atoms, 72 k-points, bands at 4 k-points): 15 s on 4 vCPUs (AMD EPYC).", "Our DFT code, r²SCAN DFPT Γ-point phonons, permittivity and Born charges with their ground state (22 atoms, 40 k-points, further k-points of its own for the field's response): 2.4 min on 4 vCPUs (Intel Xeon 6975P-C).", "pydefect, finite-size charge corrections, 11 runs: 3 to 4 s each on 4 vCPUs (AMD EPYC), summing to 34 s.", "Its runs, timed or not, include those on the perfect crystal, and any on an element, but not those behind its hull of competing phases."]}}